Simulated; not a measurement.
{"film": "amorphous Ga–Zn oxide (Ga:Zn = 1:2)", "defect": "an oxygen vacancy", "method": "Plane-wave PAW DFT in VASP 6.6.1, with the potentials In_d, Ga_d_GW, Zn, O and H, at 450 eV, in a periodic amorphous cell of about 72 metal atoms, made self-consistent at the one k-point (¼, ¼, ¼). Each run begins with a rough one in PBEsol, which in a charged cell gives a BRMIX warning, as it starts from neutral atoms. Every run is a single point at a structure that r²SCAN relaxed in our DFT code, in a cell that a learned potential had quenched. A defect's structure is a minimum from a search about one site. It needn't be the lowest there, nor its charge the stable one. The cell has one defect for about 100 O, and a uniform background cancels any charge. Its O are matched to the perfect film's by the least movement, which also names any vacant site, and a distance from the defect is from the nearest of that site and its H. r²SCAN and LAK are meta-GGAs, and HSE06 is a screened hybrid. A hyperfine coupling, as ESR or ENDOR sees it, is between the cell's one unpaired electron and a nucleus, with the atoms at rest, scalar relativity and no spin–orbit coupling. It has an isotropic (Fermi contact) part and a dipolar one, and its principal values include both. The core's polarisation is included for O, and left out for the metals. The nuclear g-factors are 5.586 for ¹H, −0.758 for ¹⁷O, 1.231 for ¹¹⁵In, 1.344 for ⁶⁹Ga and 0.350 for ⁶⁷Zn, from PySCF's table. An atom's spin is that within its own sphere, so the atoms' spins add up to less than one, and H's small sphere holds only about 37% of a neutral H atom's. The spread is the share of the atoms over which the spin lies, by the participation ratio of their spins' sizes. The pattern's standard deviation is that in field of all the ESR lines together, resolved splittings included, from the couplings of all the cell's In, Ga and H, taken as those isotopes, over all directions, at a g of 2 and in a much greater field. It isn't one line's width, and where one nucleus gives most of it, ESR may see separate lines. In, Ga and Zn count as bonded to O within 2.65, 2.35 and 2.5 Å, and to H within 2.45, 2.2 and 2.25, and H to O within 1.3.", "film's_making": "The film is modelled by 7 cubic, periodic and stoichiometric cells of 156 atoms, with no surface and no hydrogen of their own. A learned potential cooled each from a melt, at 30 K/ps from 1,900 to 700 K, at no pressure. Most compositions were cooled more slowly, but those like this one then tend to crystallise. 1 more of this film's cells was dropped for beginning to crystallise. r²SCAN relaxed the cells to zero pressure, though a cube keeps a shear stress of about 1 GPa, and aged them: it put a vacancy (neutral, and +2) or a proton at each O, or a hydride beside each metal atom, relaxed, undid that and relaxed again, and kept any form that was over 0.04 eV lower with no O–O or metal–metal bond. A wider search can still find lower ones. A sputtered or ALD film isn't made so, and its structure may differ.", "known_errors": "Such a form is almost never the stable one, and many sites have none. Of about 2,100, 99% lay over the mean of the two neighbouring charges in HSE06, and a neutral H atom by 1.7 to 3.2 eV. In eight small radicals in r²SCAN, each element's largest principal values were on average within 3% of those of PySCF with all electrons. In another, whose spin lies in a p orbital of O, r²SCAN's isotropic part there was 50% too large, and HSE06's 4%. At a Zn with spin in its d shell, the core's term that is left out can exceed the isotropic coupling. In six defects' cells in r²SCAN, four k-points moved the largest isotropic coupling by at most 3%, though in three the gap closed, so a larger cell, which wasn't tried, might not hold the electron so. LAK's and HSE06's values are at r²SCAN's structure, and would differ at their own. No second code has repeated a film.", "lab_check": "Against the largest principal values at ten nuclei, of interstitial Zn in ZnSe, H in CaF₂, muonium in MgO and the radicals ZnH, GaO and InO, HSE06's median miss was 5%, with eight within 30%, which passes our bars of 15% and three quarters. r²SCAN's was 5%, and LAK's 6%. But the only Ga and In among them, in GaO and InO, were 46 and 68% too small in HSE06, 30 and 44% in r²SCAN, and 10 and 12% in LAK. We found no measured coupling of a vacancy, or in a film.", "series": "Hyperfine couplings: oxygen vacancies in amorphous Ga–Zn oxide (Ga:Zn = 1:2)", "cell": {"name": "cell 2, site 134", "atoms_with_no_defect": "Ga24 Zn48 O84", "side_Å": 12.45, "film's_density_g/cm³": 5.14}, "charge": "+1", "metals_about_the_vacant_site_in_the_perfect_film": "Zn4", "atoms_within_4_Å_of_the_defect_or_described_below,_by_their_numbers_in_this_cell,_xyz_in_Å": "the vacant site: 0.00 0.00 0.00; Zn 64: 0.74 -0.66 1.55; Zn 46: -1.15 1.48 -0.83; Zn 63: 0.32 -1.84 -0.92; O 137: 2.55 -0.70 0.93; O 82: 2.09 1.36 -1.49; Ga 1: 2.82 -0.18 -0.84; Zn 24: 1.10 2.41 1.34; O 103: -0.30 2.99 0.02; O 114: 0.89 0.94 2.73; O 105: -0.66 1.49 -2.70; O 74: -0.58 -1.83 -2.61; O 111: -1.80 1.78 2.08; O 136: -0.03 -2.22 2.42; O 78: 2.19 -1.63 -1.82; O 127: -3.03 1.50 -0.45; Zn 48: -1.47 -0.21 -3.17; O 134: 1.00 -3.49 -0.25; Zn 61: -3.42 0.75 1.34; Zn 66: -1.87 -2.73 1.79; Zn 35: 1.27 1.47 -3.24; Ga 7: -0.77 1.31 3.55; Zn 60: 3.66 -1.64 2.24", "electrons": "one more than O²⁻, OH⁻, H⁻ and H₂ need", "spin's_spread": {"r²SCAN": 0.076, "LAK": 0.076, "HSE06": 0.064}, "atom_with_the_most_spin_in_its_sphere": {"r²SCAN": "Zn 63", "LAK": "Zn 63", "HSE06": "Zn 63"}, "nuclei,_which_are_any_H_and_the_atoms_with_the_most_spin_or_contact_density": [{"nucleus": "⁶⁷Zn of atom 63", "neighbours": "O at 1.91, 1.91 and 2.10 Å; nearest metal Zn at 2.77 Å", "from_the_defect_Å": 2.08, "in_the_perfect_film": "O at 1.94, 1.94, 1.97 and 2.14 Å; nearest metal Zn at 2.80 Å", "moved_from_there_Å": 0.18, "spin_in_s,_p_and_d": {"r²SCAN": "0.041 0.047 0.006", "LAK": "0.042 0.049 0.005", "HSE06": "0.045 0.049 0.005"}, "isotropic_coupling_MHz": {"r²SCAN": 184, "LAK": 183, "HSE06": 194}, "principal_values_MHz": {"r²SCAN": [174, 178, 201], "LAK": [172, 175, 201], "HSE06": [184, 187, 212]}}, {"nucleus": "⁶⁷Zn of atom 64", "neighbours": "O at 1.91, 1.95 and 2.00 Å; nearest metal Zn at 2.77 Å", "from_the_defect_Å": 1.84, "in_the_perfect_film": "O at 1.94, 1.95, 1.99 and 2.00 Å; nearest metal Zn at 2.74 Å", "moved_from_there_Å": 0.18, "spin_in_s,_p_and_d": {"r²SCAN": "0.030 0.040 0.011", "LAK": "0.030 0.042 0.010", "HSE06": "0.033 0.042 0.010"}, "isotropic_coupling_MHz": {"r²SCAN": 136, "LAK": 130, "HSE06": 143}, "principal_values_MHz": {"r²SCAN": [126, 130, 152], "LAK": [119, 123, 147], "HSE06": [133, 136, 160]}}, {"nucleus": "¹⁷O of atom 137", "neighbours_(and_how_many_O_each_metal_has)": "Ga at 1.87 Å (4 O), Zn at 1.91 Å (3 O), Zn at 1.96 Å (4 O)", "from_the_defect_Å": 2.8, "in_the_perfect_film": "Ga at 1.88 Å (4 O), Zn at 1.95 Å (4 O), Zn at 1.99 Å (4 O)", "moved_from_there_Å": 0.07, "spin_in_s,_p_and_d": {"r²SCAN": "0.004 0.044 0.000", "LAK": "0.004 0.044 0.000", "HSE06": "0.004 0.043 0.000"}, "isotropic_coupling_MHz": {"r²SCAN": -34.7, "LAK": -36.4, "HSE06": -35.8}, "principal_values_MHz": {"r²SCAN": [-25.9, -26.1, -52.1], "LAK": [-28.2, -28.3, -52.6], "HSE06": [-26.8, -27.3, -53.3]}}, {"nucleus": "¹⁷O of atom 74", "neighbours_(and_how_many_O_each_metal_has)": "Zn at 1.91 Å (3 O), Zn at 1.93 Å (4 O), Zn at 1.98 Å (4 O), Zn at 2.02 Å (4 O)", "from_the_defect_Å": 3.24, "in_the_perfect_film": "Zn at 1.92 Å (4 O), Zn at 1.94 Å (4 O), Zn at 1.97 Å (5 O), Zn at 2.00 Å (4 O)", "moved_from_there_Å": 0.03, "spin_in_s,_p_and_d": {"r²SCAN": "0.002 0.038 0.000", "LAK": "0.003 0.042 0.000", "HSE06": "0.003 0.035 0.000"}, "isotropic_coupling_MHz": {"r²SCAN": -20.9, "LAK": -22.6, "HSE06": -19.8}, "principal_values_MHz": {"r²SCAN": [-13.1, -13.3, -36.4], "LAK": [-14.7, -14.9, -38.3], "HSE06": [-12.7, -12.8, -34.0]}}, {"nucleus": "⁶⁷Zn of atom 46", "neighbours": "O at 1.92, 1.93 and 1.93 Å; nearest metal Zn at 2.91 Å", "from_the_defect_Å": 2.05, "in_the_perfect_film": "O at 1.91, 1.95, 2.02 and 2.07 Å; nearest metal Zn at 2.65 Å", "moved_from_there_Å": 0.27, "spin_in_s,_p_and_d": {"r²SCAN": "0.013 0.016 0.006", "LAK": "0.010 0.015 0.008", "HSE06": "0.013 0.016 0.005"}, "isotropic_coupling_MHz": {"r²SCAN": 59.5, "LAK": 45.7, "HSE06": 56.6}, "principal_values_MHz": {"r²SCAN": [55.6, 56.3, 66.4], "LAK": [41.4, 42.1, 53.5], "HSE06": [52.8, 53.4, 63.6]}}, {"nucleus": "⁶⁷Zn of atom 60", "neighbours": "O at 1.93, 1.96, 2.03 and 2.17 Å; nearest metal Zn at 3.02 Å", "from_the_defect_Å": 4.6, "in_the_perfect_film": "O at 1.93, 1.95, 2.03 and 2.19 Å; nearest metal Zn at 3.02 Å", "moved_from_there_Å": 0.05, "spin_in_s,_p_and_d": {"r²SCAN": "0.003 0.002 0.002", "LAK": "0.003 0.002 0.002", "HSE06": "0.003 0.002 0.001"}, "isotropic_coupling_MHz": {"r²SCAN": 14.4, "LAK": 13.1, "HSE06": 12.9}, "principal_values_MHz": {"r²SCAN": [13.6, 14.2, 15.4], "LAK": [12.3, 12.8, 14.1], "HSE06": [12.3, 12.7, 13.9]}}], "ESR_pattern's_standard_deviation_mT": {"whole": {"r²SCAN": 1.1, "LAK": 1.0, "HSE06": 1.0}, "without_the_nucleus_that_adds_most": {"r²SCAN": 0.9, "LAK": 0.7, "HSE06": 0.7}}, "run_times": ["r²SCAN single point with spin, and hyperfine couplings, in VASP (155 atoms): 1,184 s on 16 vCPUs (Intel Xeon).", "LAK single point with spin, and hyperfine couplings, in VASP (155 atoms): 1,958 s on 16 vCPUs (AMD EPYC).", "HSE06 single point with spin, and hyperfine couplings, in VASP (155 atoms): 3,002 s on 32 vCPUs (Intel Xeon)."]}